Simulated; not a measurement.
{"formula": "Y5Sb3S", "space_group": "P6_3/mcm", "property": "magnetic moments under pressure", "method": {"name": "r²SCAN+rVV10, from cells of slightly less and more volume with the shape and atoms relaxed, at 0 K", "program": "dft", "known_error": "In our tests of r²SCAN on three strongly magnetic metals, the net moment's fall with pressure was within 12% of the measured one in two of them, but three times too small in YFe₂, and in 29 crystals whose d ln m/d ln V was 1 or more, another meta-GGA found no magnetic order in half, and typically differed by a factor of two in the rest."}, "notes": ["The values leave out spin–orbit coupling."], "caution": "The crystal's structure or ground state is in some doubt; see the notes after the results.", "structure": {"cell": {"a": 8.956, "c": 6.51}, "sites": [["Y", "4d", "1/3", "2/3", 0], ["Y", "6g", 0.2513, 0, 0.25], ["Sb", "6g", 0.6046, 0, 0.25], ["S", "2b", 0, 0, 0]], "relaxed_in": "r²SCAN+rVV10", "starting_structure": "a guess, made by putting other elements into another crystal's structure, and relaxing or resizing it with learned potentials"}, "values": {"log_moment_slope_with_log_volume": 1.37, "hydrostatic_bulk_modulus_GPa": 77.6}, "ground_state": {"method": "r²SCAN+rVV10", "program": "dft", "energy_above_hull_meV_per_atom": 0, "magnetic_order": "antiferromagnetic"}, "notes_on_the_results": {"notes": ["With 2% less and more volume (steps of 0.02 in ln V), and the shape and atoms relaxed, in the same magnetic order, the pressure changes by +1.62 and −1.49 GPa, which is a bulk modulus of 77.6 GPa. Each 1% of volume changes a by 0.27% and c by 0.46%.", "The integral of the spin density's size, which is 0.06 μB per atom, changes by −3.19% when squeezed and by +2.29% when stretched, so d ln m/d ln V is 1.37.", "The remaining notes are on the crystal's structure and ground state.", "Only some starts reach its moments, and DFT often gives such a metal moments that the real one lacks, so this one's may not be real."]}, "run_times": {"this_property": ["r²SCAN+rVV10 relaxation in a fixed cell, 5 runs (18 atoms, 288 k-points, spin-polarised): from 55 s (1 step) to 2.4 min (3 steps) on 16 vCPUs (Intel Xeon), summing to 9.0 min."]}}